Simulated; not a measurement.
{"formula": "Mg3Bi2", "space_group": "P-3m1", "property": "point defect", "of": {"defect": "interstitial Bi"}, "method": {"name": "DD-RSH-CAM supercell at one k-point, with the atoms held where r²SCAN+rVV10 left them after a search in PBEsol, and corrected for its size", "program": "VASP 6.6.1, with our DFT code for the band gap and the permittivities, and pydefect 0.10.1 for the correction"}, "notes": ["Those differ slightly, which adds to the error of any difference between the runs, and can by itself fail a check.", "Charges from −1 to −3 were calculated, in a supercell of 50 atoms whose images lie 10.9 Å apart. There, at one mean-value k-point, away from Γ, VASP relaxed twelve defect structures with PBEsol, and then, with r²SCAN+rVV10, the best at each charge that the defect held. A relaxation stops, often at its first step in the second functional, once it is predicted to gain under 4 meV more in the first or 8 meV in the second, and that gain is counted. One that runs out of steps may have up to 50 meV left. The size correction (after Kumagai and Oba) uses a static permittivity of 27 to 31 by axis, from our DFT code's perturbation theory with r²SCAN. That functional gives this crystal a direct gap of only 0.47 eV, so the permittivity is a rough one, from a coarse k-mesh that avoids the points of high symmetry.", "Only its likeliest places were calculated, so a lower one may have been missed. Only the nearest neighbours are listed, so longer bonds may be left out.", "The remaining notes are on the crystal's structure and ground state.", "Without spin–orbit coupling, the gap in r²SCAN+rVV10 of a compound of Pb, Bi or Po can be far wider than the real one, as it is in PbTe and Bi₂Te₃.", "With spin–orbit coupling a gap in r²SCAN+rVV10 is usually too narrow, so it needn't be nearer the real one than the gap without."], "caution": "Some of these results are doubtful; see the notes after them.", "structure": {"cell": {"a": 4.647, "c": 7.373}, "sites": [["Mg", "1a", 0, 0, 0], ["Mg", "2d", "1/3", "2/3", 0.3711], ["Bi", "2d", "1/3", "2/3", 0.7773]], "relaxed_in": "r²SCAN+rVV10", "starting_structure": "a calculated one from the Materials Project"}, "values": {"host_band_gap_eV": 0.18, "stable_charges": null, "transition_levels": [{"charges": "0/-1", "above_valence_band_eV": null, "below_conduction_band_eV": null}]}, "ground_state": {"method": "r²SCAN+rVV10", "program": "our DFT code", "energy_above_hull_meV_per_atom": 0, "magnetic_order": "none"}, "notes_on_the_results": {"notes": ["VASP then ran DD-RSH-CAM on one of the defect's structures and on the perfect cell, with the atoms held. Those are the states that were stable in r²SCAN or might become so, and the hybrid hasn't tested any other charge. The valence-band top is the perfect cell's highest level, moved by r²SCAN's step from its k-point to the true top, and the gap of 0.2 eV is DD-RSH-CAM's by our DFT code. Spin–orbit coupling is left out, and may narrow that gap by up to about 1 eV. DD-RSH-CAM's share of exact exchange falls from 100% at short range to 7% at long range, which is the inverse of the crystal's electronic permittivity, and is half way between at 0.4 Å.", "The study in r²SCAN has these doubts. A separate search, for the crystal's doping limits, found this defect lower, with a formation energy at the valence-band top of 1.50 eV at a charge of +1. So which charges are stable isn't settled, nor is any level or energy that this undercuts. The hybrid ran only on its structures, so a level beside a charge of +1, 0 and −1 isn't settled here either.", "As the Fermi level rises through the gap, the defect's charge seems to go from 0 to −1. (0/−1) is shallow: no supercell had that charge, and a hydrogen-like model with a calculated band mass of 0.2 free-electron masses binds it by under 0.01 eV. No positive state was found to be stable in the gap.", "Counting from the valence-band top, the study from r²SCAN+rVV10's energies, in HSE06's gap of 0.2 eV, has (0/−1) shallow, under 0.01 eV from the valence-band top by a hydrogen-like model. Not all of that study's levels are settled.", "At a charge of −1, it has 5 Mg at 2.78 to 3.26 Å and 2 Bi at 2.95 to 3.38 Å, and one Bi atom has moved 0.9 Å away from it.", "No run was made at a charge of 0, so a deeper state there isn't ruled out. No run was made at a positive charge, since the search stops where PBEsol shows no level of the defect's own for more holes, so such a state isn't ruled out.", "The remaining notes are on the crystal's structure and ground state.", "Spin–orbit coupling takes the ground state's density of states at the Fermi level from 0.00 to 0.03 per eV per atom."], "on_the_method": {"known_error": "This sort of defect wasn't checked systematically, but donors' levels deeper than 0.1 eV were 0.4 eV from measured ones on average, and anion vacancies' 0.2 eV."}}, "run_times": {"this_property": ["Our DFT code, r²SCAN DFPT permittivity and Born charges with their ground state (5 atoms, 320 k-points, further k-points of its own for the field's response): 42 s on 16 vCPUs (AMD EPYC).", "Our DFT code, RPA@r²SCAN dielectric matrix at one q-point with its ground state (5 atoms, 9 k-points, 1,238 empty bands, 150 eV screening cutoff): 15 s on 16 vCPUs (Intel Xeon).", "Our DFT code, DD-RSH-CAM single point (5 atoms, 144 k-points): 26 s on 16 vCPUs (Intel Xeon).", "Our DFT code, DD-RSH-CAM's screened stand-in single point with band energies, 2 runs (5 atoms, 144 k-points): 35 s (bands at 2 k-points) and 94 s (bands at 4 k-points) on 16 vCPUs (Intel Xeon).", "Our DFT code, r²SCAN single point, 2 runs (5 atoms): 4 s (75 k-points) and 11 s (320 k-points) on 4 vCPUs (Intel Xeon).", "Our DFT code, r²SCAN single point with band energies, 4 runs (5 atoms, 240 k-points): from 4 s (bands at 4 k-points) to 10 s (bands at 118 k-points) on 4 vCPUs, summing to 24 s.", "Our DFT code, HSE06 single point with band energies, 4 runs (5 atoms, 144 k-points): from 16 s (bands at 2 k-points) to 49 s (bands at 4 k-points) on 16 vCPUs, summing to 2.3 min.", "Our DFT code, r²SCAN single point with band energies (5 atoms, 196 k-points, bands at 4 k-points): 6 s on 4 vCPUs (Intel Xeon).", "Our DFT code, r²SCAN DFPT permittivity and Born charges with their ground state (5 atoms, 75 k-points): 2.3 min on 4 vCPUs (Intel Xeon).", "Our DFT code, r²SCAN DFPT Γ-point phonons with their ground state (5 atoms, 75 k-points): 4.1 min on 4 vCPUs (Intel Xeon).", "pydefect, finite-size charge corrections, 15 runs: 2 to 3 s each on 4 vCPUs (AMD EPYC), summing to 32 s.", "Its runs, timed or not, include those on the perfect crystal, and the semilocal search for the defect's structures."]}}